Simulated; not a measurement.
{"formula": "GdFeO3", "space_group": "Pnma", "property": "the electronic and static permittivities, Born charges and optical vibrations at Γ", "method": {"name": "the dielectric response, starting from the crystal as relaxed in r²SCAN", "program": "our DFT code", "run_in": "PBEsol+U", "as_run": ["Perturbation theory here doesn't take r²SCAN with spin, so the crystal was relaxed again in PBEsol+U, with a U of 3.5 eV on Fe. Its cell is then 0.7% smaller, and its gap on the k-mesh is 2.03 eV."], "in_general": "Perturbation theory gives the electronic permittivity and Born charges, without dispersion corrections. Where it can't take the ground state's functional, the crystal is relaxed in another. Harmonic vibrations give the ions' part. Against measurements, r²SCAN's electronic permittivity was typically 5% off (HSE06's 2%), at worst 31% high or 66% low, and the top frequency 3%. Across 120 crystals, r²SCAN's static permittivity was typically 4% off below 20, and 21% above. Our DFT code gives the electrons' response and force constants. A repeat uses VASP. Our own scripts take slopes where VASP gives only forces or Berry phases, impose symmetry and sum rules, find the modes, and apply Gonze and Lee's formulas.", "caveats": ["In our tests on other crystals, without a U, PBEsol's electronic permittivity was typically 10% above measurement, and more at narrow gaps."]}, "notes": ["Our DFT code calculated the response to a field and the vibrations at Γ by perturbation theory in PBEsol+U, for the relaxed crystal, in its magnetic order and averaged over that order's domains."], "structure": {"cell": {"a": 5.617, "b": 7.657, "c": 5.332}, "sites": [["Gd", "4c", 0.0651, 0.25, 0.4831], ["Fe", "4a", 0, 0, 0], ["O", "4c", 0.4665, 0.25, 0.6027], ["O", "8d", 0.1984, 0.5533, 0.6967]], "relaxed_in": "r²SCAN", "starting_structure": "a measured one from the Crystallography Open Database"}, "values": {"electronic_permittivity": 6.77, "static_permittivity": 29.6, "refractive_index": 2.601, "birefringence": 0.068, "lowest_optical_vibration_at_Γ_in_cm⁻¹": 78, "highest_vibration_at_Γ_without_the_longitudinal_shift_in_cm⁻¹": 621, "highest_vibration_at_Γ_with_the_longitudinal_shift_in_cm⁻¹": 621}, "notes_on_the_results": {"notes": ["Perturbation theory here doesn't take r²SCAN with spin, so the crystal was relaxed again in PBEsol+U, with a U of 3.5 eV on Fe. Its cell is then 0.7% smaller, and its gap on the k-mesh is 2.03 eV. In our tests on other crystals, without a U, PBEsol's electronic permittivity was typically 10% above measurement, and more at narrow gaps.", "Electronic permittivity ε∞, with the ions held: 6.97 along a, 6.61 along b and 6.72 along c, with a mean of 6.77. Well below the gap and above the vibrations, the mean gives a refractive index of 2.601, and the birefringence is 0.068.", "Born charges in e, as means over directions: Gd +4.04, Fe +4.12, O1 −2.74 (principal values −3.31, −2.91 and −1.99), O2 −2.71 (principal values −3.45, −2.44 and −2.23).", "Static permittivity, with the ions free and the cell held: 28.3 along a, 29.9 along b and 30.7 along c, with a mean of 29.6. Of the 22.9 that the ions add to the mean, 3.36 comes from the vibration at 239 cm⁻¹ (kinetic energy 63% Fe and 35% O), 2.93 from that at 296 cm⁻¹ (61% Fe and 36% O) and 2.87 from that at 230 cm⁻¹ (54% O and 44% Fe). The lowest vibration that adds 0.1 or more is at 153 cm⁻¹ (34% Fe, 33% Gd and 33% O), and adds 2.39. The polar vibrations' mean frequency, weighted by what each adds and taken over inverse squares, is 220 cm⁻¹.", "Optical vibrations at Γ, without the longitudinal shift, run from 78 to 621 cm⁻¹, and number 57. The lowest one's kinetic energy is 82% Gd and 10% O, and the highest one's 100% O. With the field that a long polar wave brings, the polar vibrations reach 605 cm⁻¹ at most, so the highest frequency is still the 621 of one that isn't polar."]}, "run_times": {"this_calculation": ["Our DFT code, PBEsol+U single point (20 atoms, 36 k-points, spin-polarised): 26 s on 4 vCPUs (AMD EPYC).", "Our DFT code, PBEsol+U single point (20 atoms, 180 k-points, spin-polarised): 34 s on 16 vCPUs (AMD EPYC).", "Our DFT code, PBEsol+U relaxation (20 atoms, 36 k-points, spin-polarised, 7 steps): 46 s on 16 vCPUs (AMD EPYC).", "Our DFT code, PBEsol+U single point with band energies, 2 runs (20 atoms, 180 k-points, spin-polarised): 60 s (bands at 102 k-points) and 60 s (bands at 5 k-points) on 16 vCPUs.", "Our DFT code, PBEsol+U DFPT Γ-point phonons, permittivity and Born charges with their ground state (20 atoms, 72 k-points, 288-point k-mesh for the field's response in a reduced basis, spin-polarised): 33 min on 16 vCPUs (AMD EPYC).", "Together these used 9.6 vCPU-hours."]}}